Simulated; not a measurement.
{"formula": "Li3YAc2Se6", "space_group": "C2/m", "property": "refractive index and optical absorption", "method": {"name": "r²SCAN+rVV10 by independent particles, moved to HSE06's gap, without excitons, local fields, phonons or spin–orbit coupling", "program": "dft", "known_error": "In our tests on 54 crystals with direct gaps over 1.2 eV, it missed the refractive index measured below the gap by 3% on average, while Abbe numbers were about a quarter too high, and absorption near the edge was often only half the measured."}, "notes": ["The onsets share the error of HSE06's gap. In our tests on 150 semiconductors to which it gave 1 to 4 eV, HSE06 missed the measured gap by 0.3 eV on average, and was up to about 1 eV too narrow in ionic ones.", "The remaining notes are on the crystal's structure and ground state.", "The gap in r²SCAN+rVV10 is typically 20 to 30% too narrow, by our tests."], "caution": "Some of these results are doubtful; see the notes after them.", "values": {"refractive_index_at_long_wavelengths": 2.47, "electronic_permittivity": 6.11, "refractive_index_at_589_nm": 2.65, "refractive_index_at_589_nm_by_polarisation": {"at 9° from a": 2.59, "along b": 2.63, "nearly perpendicular to the ab plane": 2.72}, "birefringence_at_long_wavelengths": 0.08, "birefringence_at_589_nm": 0.126, "abbe_number": null, "onset_of_direct_absorption_at_1_per_μm_eV": 2.83, "onset_above_band_gap_eV": 0.36, "onset_of_direct_absorption_at_10_per_μm_eV": 3.27, "direct_absorption_at_589_nm_per_μm": 0, "efficiency_of_an_ideal_solar_cell_0.5_μm_thick_by_direct_absorption_percent": 7.5}, "structure": {"cell": {"a": 17.924, "b": 4.244, "c": 7.876, "beta": 90.7}, "sites": [["Li", "2a", 0, 0, 0], ["Li", "4i", 0.3781, 0, 0.774], ["Y", "2c", 0, 0, 0.5], ["Ac", "4i", 0.307, 0, 0.2446], ["Se", "4i", 0.1572, 0, 0.0254], ["Se", "4i", 0.1592, 0, 0.4728], ["Se", "4i", 0.4843, 0, 0.2541]], "relaxed_in": "r²SCAN+rVV10", "starting_structure": "a calculated one from the Alexandria database"}, "ground_state": {"method": "r²SCAN+rVV10", "program": "dft", "energy_above_hull_meV_per_atom": 26, "magnetic_order": "none"}, "notes_on_the_results": {"notes": ["Every transition is moved up by 0.39 eV, which makes the least direct gap 2.55 eV, as in HSE06. The band gap in HSE06 is 2.46 eV, and without phonons nothing is absorbed between the two.", "The transition across r²SCAN+rVV10's least direct gap, at Γ, is weak: its Kane energy 2|p|²/m is 0.60 eV, as a mean over polarisations. The first transition at that point whose mean Kane energy is 1 eV or more lies 0.74 eV higher.", "Some polarisation reaches 1 per μm at 2.55 eV, and at 3.07 eV all of them do, a spread of 0.51 eV. The first polarisation lies nearly perpendicular to the ab plane and the last along b, 90° apart.", "Up to 10 eV, the mean ε₂, smoothed by 0.1 eV, has a peak of 11 at 6.5 eV.", "The mean index rises by 0.1812 from 656 to 486 nm, for an Abbe number of 9.1, which doesn't count, since the crystal absorbs at or near those wavelengths.", "Sunlight (AM1.5G) offers 6.7 mA/cm² above the band gap of 2.46 eV, of which a film 500 nm thick on a mirror, with no reflection at its front, absorbs 3.8 by direct transitions. With only the radiative loss of a perfect absorber with that gap, a film's efficiency would be 7.5%.", "Spin–orbit coupling, which is left out, narrows the least direct gap by 0.08 eV, and may move the onsets by as much."]}, "run_times": {"this_property": ["HSE06 single point with band energies (12 atoms, 36 k-points, bands at 6 k-points): 38 s on 32 vCPUs (Intel Xeon).", "r²SCAN+rVV10 single point with independent-particle optics, 2 runs (12 atoms, 60 k-points): 1.7 min (1 k-point for the optics, 51 empty bands) and 33 min (84 empty bands, k·p interpolation between the k-points) on 4 vCPUs (Intel Xeon).", "Together these used 2.6 vCPU-hours."]}}